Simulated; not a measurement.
{"formula": "SmCrS3", "space_group": "Pnma", "property": "lattice thermal conductivity", "of": {"temperature_K": 600}, "method": {"name": "the phonons' Boltzmann equation with three-phonon, four-phonon and isotope scattering but none by spins, and wave-like tunnelling between branches, on forces from r²SCAN", "program": "Our DFT code, phono3py 4.13 and FourPhonon 1.3, with our own scripts for the force constants", "known_error": "In our test of r²SCAN near 300 K on 44 crystals that are bonded in three dimensions, it lay typically 13% above single crystals' measured values and 50% above polycrystals', and one in ten was off by a factor of 2. None of those was a metal or a magnet, or held hydrogen."}, "notes": ["The conductivity is a mean over directions, for the perfect lattice as it is at 0 K, whether or not that survives to this temperature.", "The force constants were fitted to the forces in 70 randomly displaced supercells, with Born charges found by perturbation theory in our DFT code with PBEsol+U, on the crystal as relaxed in that, with a U of 2.8 eV on Cr.", "The forces are those of the antiferromagnetic state that was calculated, at 0 K. Heat that the spins carry is left out, and so is their scattering of phonons. That scattering would lower the lattice's part, above all where the spins are disordered. In our test at 300 K, MnF₂, MnO and MnTe, and NiO and Fe₂O₃ with a U, came out at 0.7 to 1.4 times their measured conductivities, but Cr₂O₃ at 3.4 times.", "The strongest bonds set the cubic forces' share, which says little of a loosely held atom.", "The carriers' medians are weighted by the heat that each mode carries, and that of the free path needn't be the product of the other two. These medians follow whichever modes still carry the heat, so more scattering can raise them.", "The carriers' speed along a direction is only its part that way, and the figures that name no direction are of the mean.", "Branches are counted from the lowest at each wavevector.", "The phonons' mesh has 273 wavevectors, and a listed mode's share of the heat is that of all its equivalent wavevectors together. The modes nearest Γ also stand for the longer waves that the mesh misses, so their shares, and those of the lowest frequencies, depend on the mesh.", "Tunnelling between branches is in the conductivity, and is left out of the shares of the heat and of the medians.", "The 4f levels of Sm, which scatter phonons and hold heat in a real crystal, are left out.", "The heat capacity and the diffusivity too are the vibrations' alone.", "Wavevectors q are in the reciprocal axes of the conventional cell.", "Our tests of these vibrations against measurement had no crystal with a partly filled 4f shell in the core.", "The remaining notes are on the crystal's structure and ground state.", "The measured crystal that matches it was made under high pressure, and may be only metastable at normal pressure.", "Sm is calculated as trivalent, with its 4f electrons held in the core, so their moment and levels are left out. Its PAW file is pslibrary's, regenerated with an added f projector that was set by agreement with VASP.", "Sm's empty 4f level may really lie below the conduction band, and narrow the gap.", "r²SCAN can choose the wrong magnetic order, or give one to a crystal that really has none."], "caution": "The crystal's structure or ground state is in some doubt; see the notes after the results.", "structure": {"cell": {"a": 7.668, "b": 3.749, "c": 13.037}, "sites": [["Sm", "4c", 0.0908, 0.25, 0.1712], ["Cr", "4c", 0.345, 0.25, 0.949], ["S", "4c", 0.1943, 0.25, 0.7894], ["S", "4c", 0.3394, 0.25, 0.5058], ["S", "4c", 0.4833, 0.25, 0.1113]], "relaxed_in": "r²SCAN", "starting_structure": "a measured one from the Crystallography Open Database"}, "values": {"conductivity_W_per_m_K": 2.2, "conductivity_by_axis_W_per_m_K": {"a": 1.4, "b": 3.5, "c": 1.7}, "isotopically_pure_conductivity_W_per_m_K": 2.3, "conductivity_in_100_nm_grains_W_per_m_K": 1.8, "conductivity_by_axis_within_one_100_nm_grain_W_per_m_K": {"a": 1.2, "b": 3.0, "c": 1.4}, "frequency_below_which_heat_is_carried_in_100_nm_grains_cm-1": {"50%": 72, "90%": 219}, "percent_of_heat_by_the_lowest_three_branches_in_100_nm_grains": 41, "lattice_thermal_diffusivity_mm2_per_s": 1.0, "isochoric_heat_capacity_MJ_per_m3_K": 2.15, "heat_carriers": {"median_free_path_nm": 15, "median_speed_km_per_s": 2.7, "median_lifetime_ps": 4.6, "percent_of_heat_capacity_that_carries_half_the_heat": 0.85}, "heat_carriers_along_the_best_direction": {"median_speed_km_per_s": 2.0, "median_lifetime_ps": 2.9, "percent_of_heat_capacity_that_carries_half_the_heat": 1.6}, "heat_carriers_along_the_worst_direction": {"median_speed_km_per_s": 1.9, "median_lifetime_ps": 6.3, "percent_of_heat_capacity_that_carries_half_the_heat": 0.28}, "frequency_below_which_heat_is_carried_cm-1": {"50%": 61, "90%": 193}, "percent_of_heat_by_frequency_cm-1": {"0 to 50": 37, "50 to 100": 30, "100 to 150": 16, "150 to 200": 8, "200 to 250": 2, "250 to 300": 4, "over 300": 3}, "percent_of_heat_by_branch": {"1": 17, "2": 16, "3": 17, "4": 5, "5": 9, "6": 1, "7 to 60": 35}, "modes_that_carry_the_most_heat": [{"branch": 3, "at": "q = (0, 1/13, 0)", "equivalent_wavevectors": 2, "frequency_cm-1": 40, "speed_km_per_s": 5.7, "lifetime_ps": 26, "percent_of_heat": 5.9}, {"branch": 3, "at": "q = (0, 0, 1/3)", "equivalent_wavevectors": 2, "frequency_cm-1": 49, "speed_km_per_s": 5.4, "lifetime_ps": 9.6, "percent_of_heat": 2.7}, {"branch": 3, "at": "q = (1/7, 1/13, 0)", "equivalent_wavevectors": 4, "frequency_cm-1": 52, "speed_km_per_s": 5.2, "lifetime_ps": 8.2, "percent_of_heat": 2.7}, {"branch": 3, "at": "q = (1/7, 0, 0)", "equivalent_wavevectors": 2, "frequency_cm-1": 30, "speed_km_per_s": 4.7, "lifetime_ps": 18, "percent_of_heat": 2.5}, {"branch": 2, "at": "q = (1/7, 1/13, 1/3)", "equivalent_wavevectors": 8, "frequency_cm-1": 43, "speed_km_per_s": 3.2, "lifetime_ps": 9.5, "percent_of_heat": 2.4}, {"branch": 5, "at": "q = (0, 1/13, 1/3)", "equivalent_wavevectors": 4, "frequency_cm-1": 61, "speed_km_per_s": 5.1, "lifetime_ps": 6.4, "percent_of_heat": 2.4}, {"branch": 5, "at": "q = (1/7, 0, 1/3)", "equivalent_wavevectors": 4, "frequency_cm-1": 59, "speed_km_per_s": 5.0, "lifetime_ps": 6.3, "percent_of_heat": 2.3}, {"branch": 1, "at": "q = (1/7, 1/13, 0)", "equivalent_wavevectors": 4, "frequency_cm-1": 28, "speed_km_per_s": 2.9, "lifetime_ps": 22, "percent_of_heat": 2.3}], "heat_capacity_weighted_anharmonic_linewidth_percent_of_frequency": 2.6, "cubic_forces_at_classical_thermal_displacements_percent_of_harmonic": 22, "four_phonon_percent_of_heat_carrying_phonons_scattering": 9, "tunnelling_percent_of_conductivity": 12}, "ground_state": {"method": "r²SCAN", "program": "our DFT code", "energy_above_hull_meV_per_atom": 0, "magnetic_order_without_4f_moments": "antiferromagnetic"}, "notes_on_the_results": {"notes": ["The conductivity would be 10% higher without four-phonon scattering, and unchanged in the relaxation-time approximation.", "Our own correction for the longest sound waves, which phono3py's mesh samples poorly, gives 14% of the conductivity.", "The grains' walls are taken to scatter every phonon. The conductivity in grains includes 0.27 W/(m K) of tunnelling, which was calculated again with the walls' scattering added to the modes' widths. The values by axis within one grain include tunnelling.", "Tunnelling isn't calculated again for the mean values without four-phonon scattering and with one isotope of each element, but is held at 0.27 W/(m K).", "By the fitted force constants, the lowest optical mode at Γ is 63 cm⁻¹, moving the atoms mostly along a, with 92% of its kinetic energy on Sm; and the lowest mode of the waves that double the cell, at q = (0, 0, 1/2), is 39 cm⁻¹, moving the atoms mostly along a, with 59% of its kinetic energy on Sm, 27% on S and 14% on Cr. Under 40 cm⁻¹ the fit can be off by tens of cm⁻¹, and can hide a weak instability. A mode can be low because its atoms are heavy, so these shares needn't show which atom is held most loosely.", "A separate calculation of its harmonic spectrum, by frozen waves, found no imaginary mode at its own wavevectors.", "The remaining notes are on the crystal's structure and ground state.", "Against the structure on which the magnetic orders were first compared, the lowest one's relaxation strains the crystal by up to 1.6% and shifts atoms by up to 0.07 Å.", "Without a U, the gap in r²SCAN of a compound with moments on an open d shell can be several times too narrow."]}, "run_times": {"this_property": ["Drawing of randomly displaced supercells: 2 s on 4 vCPUs (AMD EPYC).", "Our DFT code, r²SCAN single point, 74 runs (spin-polarised): from 22 s (60 atoms, 2×2×2 k-mesh) to 1.9 min (100 atoms, 12 k-points) on 16 vCPUs (AMD EPYC), summing to 62 min.", "Our DFT code, PBEsol+U single point, 12 runs (20 atoms, spin-polarised): from 21 s (16 k-points, light settings) to 53 s (24 k-points) on 4 vCPUs (AMD EPYC), summing to 7.1 min.", "Our DFT code, PBEsol+U single point, 2 runs (20 atoms, spin-polarised): 34 s (112 k-points) and 49 s (128 k-points) on 16 vCPUs (AMD EPYC).", "Our DFT code, PBEsol+U search for the lowest filling of the orbitals, 2 runs (20 atoms, 8 k-points, spin-polarised, light settings): 12 to 14 s each on 4 vCPUs (AMD EPYC).", "Our DFT code, PBEsol+U relaxation (20 atoms, 60 k-points, spin-polarised, 7 steps): 2.7 min on 16 vCPUs (AMD EPYC).", "Our DFT code, PBEsol+U single point with band energies, 2 runs (20 atoms, 112 k-points, spin-polarised): 39 s (bands at 4 k-points) and 77 s (bands at 96 k-points) on 16 vCPUs (AMD EPYC).", "Our DFT code, PBEsol+U DFPT permittivity and Born charges with their ground state (20 atoms, 112 k-points, 1,080-point k-mesh for the field's response in a reduced basis, spin-polarised): 11 min on 32 vCPUs (AMD EPYC).", "phono3py and FourPhonon, phonon Boltzmann transport with three-phonon scattering and randomly sampled four-phonon processes, after a fit of force constants to given forces (20 atoms, 273 three-phonon q-points): 11 min on 16 vCPUs (AMD EPYC).", "Together these used 28 vCPU-hours."]}}